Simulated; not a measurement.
{"formula": "Pd8BiTe2", "space_group": "C2/m", "property": "Bader charges", "method": {"name": "r²SCAN, with Bader's analysis of the density", "program": "our DFT code", "known_error": "In our tests on over 100 crystals, our DFT code's and VASP's mean charges of an element differed by 0.01 e in the median, and by about 0.3 e at most, in perchlorates, where our DFT code's match a calculation with all the electrons."}, "notes": ["A Bader charge is not an oxidation state: in a salt it's usually smaller, and in an alloy it also counts how the atoms share the space.", "Our own script averages the atoms' charges, and gives any maximum of the density on a bond between two like atoms of a non-metal or metalloid to those atoms.", "Electrons between the atoms, as in an electride, count as an atom's unless the density has a maximum there.", "The values leave out spin–orbit coupling."], "values": {"mean_charges_e": {"Pd": -0.15, "Bi": 0.66, "Te": 0.28}, "mean_basin_volumes_Å3": {"Pd": 16.7, "Bi": 19.1, "Te": 20.6}}, "structure": {"cell": {"a": 15.391, "b": 4.164, "c": 6.367, "beta": 108.33}, "sites": [["Pd", "4i", 0.0868, 0, 0.4592], ["Pd", "4i", 0.1816, 0, 0.9284], ["Pd", "4i", 0.3596, 0, 0.8001], ["Pd", "4i", 0.462, 0, 0.2654], ["Bi", "2a", 0, 0, 0], ["Te", "4i", 0.3055, 0, 0.342]], "relaxed_in": "r²SCAN", "starting_structure": "a calculated one from the Alexandria database"}, "ground_state": {"method": "r²SCAN", "program": "our DFT code", "energy_above_hull_meV_per_atom": 19, "magnetic_order": "none"}, "run_times": {"this_property": ["Our DFT code, r²SCAN single point with Bader charges (11 atoms, 450 k-points): 21 s on 16 vCPUs (AMD EPYC)."]}}